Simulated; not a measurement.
{"subject": "Diffusion of Nb in place of Ti, with one Ti vacancy, along the (011) twin boundary of TiSi2 (C54)", "series": ["Vacancies, alone or with a guest, diffusing along the (011) twin boundary of TiSi2 (C54), in which the moving element changes", "Diffusion of Nb in place of Ti, with one Ti vacancy, along grain boundaries of TiSi2 (C54), in which the boundary changes"], "method": "Plane-wave PAW r²SCAN, at a cutoff of 360 eV, with no spin–orbit coupling, zero-point energy, tunnelling or entropy. The periodic cell has 192 sites and one defect, 11.2 Å from its images. Its size is fixed, as are the atoms at its second boundary, 12.0 Å away. The perfect crystal's cell has 96 sites, and meshes that are about as dense. A learned potential proposed the defect's forms and the hops between them, some of several atoms at once, within about 4.5 Å of the boundary. An optimiser of ours then relaxed on r²SCAN's forces the forms that might be lowest, and the forms and saddles of the lowest routes, aiming at 0.03 eV/Å, on 4 k-points and with a Gaussian smearing of 0.25 eV. Those runs had no spin. It passed by those of the host's hops that the potential, corrected by the case's DFT results, put about 0.3 eV or more under their route's top. Hops in which atoms pass from site to site in a ring round the cell, or that take an antisite about half its width from the rest of the defect, were left out. Each relaxed hop was traced from end to end, in steps that move no atom by more than about 1 Å, so a short one may have no points but its ends and its top. No frequencies were calculated. Each energy is a single point on 22 k-points, with a search for lower electronic states, extrapolated from a smearing of 0.15 eV. There the program solves a few k-points and interpolates to the rest, and the search's trials take a coarser mesh. The other methods are such single points on r²SCAN's deciding structures, on 22 k-points, scaled to their own volume of TiSi2: PBEsol (330 eV, lengths × 0.996) and RPBE (330 eV, lengths × 1.0114). Lengths, charges and moments are r²SCAN's. A route is a chain of hops that carries Nb on without end, at least partly along the named direction, and its migration barrier is its highest point over that defect's lowest form. A guest and its vacancy or extra atom travel together, within about half the cell's width, so routes on which they part are left out. Of the host's atoms only Ti was sent from site to site, so forms and routes with antisites weren't sought, though any that turned up count. They could raise or lower the barrier. Each migration barrier counts from the lowest state in its own cell, so where the boundary binds the mover it can have a higher one than the crystal and still carry more.", "known_errors": "In random cases without a gap, a second search, twice as hard and on another potential, changed the easiest direction's value by 0.03 eV on average (2% of the mean value), and by over 0.1 eV in 4 of 32, and the other direction's by 0.02 eV on average (1% of the mean value), and by over 0.1 eV in 3 of 32. In tests, mostly of metals' grain boundaries, a new search in a cell of about twice the area changed the easiest direction's value by 0.15 eV on average (8% of the mean value), and by over 0.1 eV in 7 of 12, and the other direction's by 0.13 eV on average (6% of the mean value), and by over 0.1 eV in 3 of 11. One ordered boundary or interface at 0 K isn't a real one, which is more disordered and has many routes. ", "lab_check": "Too few measurements could be compared to pass or fail our migration barriers in conducting compounds. The mean error of r²SCAN was 1.56 eV for 3 loosely measured activation energies of guests in films of TiN (205% of their size, with all of ours too high). Such measurements disagree widely, and a film may have open gaps between its grains.", "clean_boundary": {"method": "r²SCAN", "crystal": "C54", "disorientation_deg": 88.03, "energy_J_m2": 0.273, "excess_volume_A": 0.12, "work_of_separation_J_m2": 3.71, "roomiest_hole_radius_A": 2.19, "roomiest_hole_radius_in_the_bulk_A": 1.74, "repeat_in_coincidence_cells": 1, "found_by": "A search of 1,394 trials on interatomic potentials, ranked by the learned PET-MAD, varied the grains' slide, the boundary's number of atoms and its repeat, at the crystal's composition. r²SCAN relaxed the lowest candidates, and this is the lowest of those that ended soundly, or the simplest that ties with it."}, "doubts": ["Some of these results are doubtful; see the notes after them."], "in_the_perfect_crystal": [{"defect": "Nb in place of Ti, with one Ti vacancy", "searched": {"PET-MAD": {"starts": 30, "forms": 19, "paths": 95}, "r²SCAN": {"forms": 8, "paths": 1, "further_tops_looked_at": 4}}, "forms": [{"form": "A", "Nb": {"neighbours_A": {"Si": [2.57, 2.58, 2.59, 2.65, 2.73, 2.75, 2.76, 2.77, 2.78, 2.8], "Ti": [3.17, 3.18, 3.19, 3.2]}, "next_atom_beyond_those_A": 4.17, "Voronoi_volume_A3": 14.5, "from_the_nearest_Ti_site_A": 0.02, "Bader_charge_e": 0.85}, "emptiest_Ti_site_before_it_was_emptied": {"neighbours_A": {"Si": [2.55, 2.55, 2.55, 2.55, 2.74, 2.74, 2.74, 2.74, 2.78, 2.78], "Ti": [3.19, 3.19, 3.19, 3.19]}, "next_atom_beyond_those_A": 4.18, "Voronoi_volume_A3": 14.0}, "nearest_atom_to_that_site_now_A": 2.39, "Nb_to_that_A": 4.87, "over_the_lowest_form_eV": {"r²SCAN": 0.0}}, {"form": "B", "Nb": {"neighbours_A": {"Si": [2.57, 2.58, 2.58, 2.59, 2.75, 2.75, 2.76, 2.76, 2.79, 2.83], "Ti": [3.18, 3.19, 3.2, 3.21]}, "next_atom_beyond_those_A": 4.17, "Voronoi_volume_A3": 14.4, "from_the_nearest_Ti_site_A": 0.01, "Bader_charge_e": 0.85}, "emptiest_Ti_site_before_it_was_emptied": {"neighbours_A": {"Si": [2.55, 2.55, 2.55, 2.55, 2.74, 2.74, 2.74, 2.74, 2.78, 2.78], "Ti": [3.19, 3.19, 3.19, 3.19]}, "next_atom_beyond_those_A": 4.18, "Voronoi_volume_A3": 14.0}, "nearest_atom_to_that_site_now_A": 2.41, "Nb_to_that_A": 6.65, "over_the_lowest_form_eV": {"r²SCAN": 0.03}}, {"form": "C", "Nb": {"neighbours_A": {"Si": [2.56, 2.58, 2.58, 2.6, 2.74, 2.75, 2.75, 2.75, 2.75, 2.79], "Ti": [3.15, 3.17, 3.19]}, "next_atom_beyond_those_A": 4.16, "Voronoi_volume_A3": 14.4, "from_the_nearest_Ti_site_A": 0.04, "Bader_charge_e": 0.84}, "emptiest_Ti_site_before_it_was_emptied": {"neighbours_A": {"Si": [2.55, 2.55, 2.55, 2.55, 2.74, 2.74, 2.74, 2.74, 2.78, 2.78], "Ti": [3.19, 3.19, 3.19, 3.19]}, "next_atom_beyond_those_A": 4.18, "Voronoi_volume_A3": 14.0}, "nearest_atom_to_that_site_now_A": 2.41, "Nb_to_that_A": 3.23, "over_the_lowest_form_eV": {"r²SCAN": 0.03}}, {"form": "D", "Nb": {"neighbours_A": {"Si": [2.57, 2.58, 2.59, 2.59, 2.74, 2.78, 2.78, 2.78, 2.82, 2.83], "Ti": [3.17, 3.18, 3.19, 3.24]}, "next_atom_beyond_those_A": 4.15, "Voronoi_volume_A3": 14.6, "from_the_nearest_Ti_site_A": 0.04, "Bader_charge_e": 0.86}, "emptiest_Ti_site_before_it_was_emptied": {"neighbours_A": {"Si": [2.55, 2.55, 2.55, 2.55, 2.74, 2.74, 2.74, 2.74, 2.78, 2.78], "Ti": [3.19, 3.19, 3.19, 3.19]}, "next_atom_beyond_those_A": 4.18, "Voronoi_volume_A3": 14.0}, "nearest_atom_to_that_site_now_A": 2.42, "Nb_to_that_A": 4.61, "over_the_lowest_form_eV": {"r²SCAN": 0.1}}], "main_hops": [{"hop": 1, "between_forms": ["C", "C"], "atoms_that_move_A": [["Nb", 3.27]], "Nb_at_the_top": {"neighbours_A": {"Si": [2.44, 2.44, 2.5, 2.5]}, "next_atom_beyond_those_A": 3.06, "Voronoi_volume_A3": 18.2, "Bader_charge_e": 0.8, "moment_muB": 0.43}, "top_over_its_two_ends_eV": {"r²SCAN": [4.76, 4.76]}, "top_over_the_lowest_form_eV": {"r²SCAN": 4.8}}], "lowest_route_in_any_direction": {"hops_in_a_repeat": 8, "repeat_A": 4.75, "highest_hop": 1, "migration_barrier_eV": {"r²SCAN": 4.8, "PBEsol": 4.76, "RPBE": 4.49}}}], "at_the_boundary": [{"defect": "Nb in place of Ti, with one Ti vacancy", "searched": {"PET-MAD": {"starts": 59, "forms": 64, "paths": 282}, "r²SCAN": {"forms": 19, "paths": 6, "further_tops_looked_at": 7}}, "forms": [{"form": "A", "Nb": {"height_A": 3.01, "neighbours_A": {"Si": [2.58, 2.58, 2.59, 2.59, 2.67, 2.75, 2.76, 2.77, 2.79, 2.82], "Ti": [3.2, 3.2, 3.2, 3.22]}, "next_atom_beyond_those_A": 4.17, "Voronoi_volume_A3": 14.4, "from_the_nearest_Ti_site_A": 0.03, "Bader_charge_e": 0.84}, "emptiest_Ti_site_before_it_was_emptied": {"height_A": 0.0, "neighbours_A": {"Si": [2.58, 2.58, 2.59, 2.59, 2.75, 2.75, 2.79, 2.79, 2.84, 2.84], "Ti": [3.22, 3.22, 3.24, 3.24]}, "next_atom_beyond_those_A": 4.2, "Voronoi_volume_A3": 15.1}, "nearest_atom_to_that_site_now_A": 2.46, "Nb_to_that_A": 4.91, "over_the_lowest_form_eV": {"r²SCAN": 0.0}}, {"form": "B", "Nb": {"height_A": 3.07, "neighbours_A": {"Si": [2.53, 2.56, 2.58, 2.61, 2.69, 2.73, 2.75, 2.76, 2.78, 2.79], "Ti": [3.14, 3.19, 3.2]}, "next_atom_beyond_those_A": 4.14, "Voronoi_volume_A3": 14.3, "from_the_nearest_Ti_site_A": 0.04, "Bader_charge_e": 0.83}, "emptiest_Ti_site_before_it_was_emptied": {"height_A": 0.0, "neighbours_A": {"Si": [2.58, 2.58, 2.59, 2.59, 2.75, 2.75, 2.79, 2.79, 2.84, 2.84], "Ti": [3.22, 3.22, 3.24, 3.24]}, "next_atom_beyond_those_A": 4.2, "Voronoi_volume_A3": 15.1}, "nearest_atom_to_that_site_now_A": 2.5, "Nb_to_that_A": 3.28, "over_the_lowest_form_eV": {"r²SCAN": 0.02}}, {"form": "C", "Nb": {"height_A": 0.0, "neighbours_A": {"Si": [2.6, 2.6, 2.63, 2.63, 2.78, 2.78, 2.81, 2.81, 2.85, 2.85], "Ti": [3.15, 3.2, 3.24, 3.25]}, "next_atom_beyond_those_A": 4.2, "Voronoi_volume_A3": 15.4, "from_the_nearest_Ti_site_A": 0.02, "Bader_charge_e": 0.91}, "emptiest_Ti_site_before_it_was_emptied": {"height_A": 0.0, "neighbours_A": {"Si": [2.58, 2.58, 2.59, 2.59, 2.75, 2.75, 2.79, 2.79, 2.84, 2.84], "Ti": [3.22, 3.22, 3.24, 3.24]}, "next_atom_beyond_those_A": 4.2, "Voronoi_volume_A3": 15.1}, "nearest_atom_to_that_site_now_A": 2.5, "Nb_to_that_A": 5.92, "over_the_lowest_form_eV": {"r²SCAN": 0.04}}, {"form": "D", "Nb": {"height_A": 0.0, "neighbours_A": {"Si": [2.6, 2.6, 2.62, 2.62, 2.77, 2.77, 2.83, 2.83, 2.84, 2.84], "Ti": [3.16, 3.24, 3.25, 3.25]}, "next_atom_beyond_those_A": 4.22, "Voronoi_volume_A3": 15.4, "from_the_nearest_Ti_site_A": 0.03, "Bader_charge_e": 0.91}, "emptiest_Ti_site_before_it_was_emptied": {"height_A": 0.0, "neighbours_A": {"Si": [2.58, 2.58, 2.59, 2.59, 2.75, 2.75, 2.79, 2.79, 2.84, 2.84], "Ti": [3.22, 3.22, 3.24, 3.24]}, "next_atom_beyond_those_A": 4.2, "Voronoi_volume_A3": 15.1}, "nearest_atom_to_that_site_now_A": 2.51, "Nb_to_that_A": 4.75, "over_the_lowest_form_eV": {"r²SCAN": 0.07}}, {"form": "E", "Nb": {"height_A": 0.0, "neighbours_A": {"Si": [2.6, 2.6, 2.6, 2.6, 2.77, 2.77, 2.79, 2.79, 2.81, 2.81], "Ti": [3.17, 3.24, 3.24]}, "next_atom_beyond_those_A": 4.22, "Voronoi_volume_A3": 15.4, "from_the_nearest_Ti_site_A": 0.03, "Bader_charge_e": 0.91}, "emptiest_Ti_site_before_it_was_emptied": {"height_A": 0.0, "neighbours_A": {"Si": [2.58, 2.58, 2.59, 2.59, 2.75, 2.75, 2.79, 2.79, 2.84, 2.84], "Ti": [3.22, 3.22, 3.24, 3.24]}, "next_atom_beyond_those_A": 4.2, "Voronoi_volume_A3": 15.1}, "nearest_atom_to_that_site_now_A": 2.51, "Nb_to_that_A": 3.25, "over_the_lowest_form_eV": {"r²SCAN": 0.07}}, {"form": "F", "Nb": {"height_A": 0.0, "neighbours_A": {"Si": [2.62, 2.62, 2.63, 2.63, 2.74, 2.74, 2.77, 2.77, 2.83, 2.83], "Ti": [3.19, 3.25, 3.25]}, "next_atom_beyond_those_A": 4.19, "Voronoi_volume_A3": 15.5, "from_the_nearest_Ti_site_A": 0.06, "Bader_charge_e": 0.94}, "emptiest_Ti_site_before_it_was_emptied": {"height_A": 0.0, "neighbours_A": {"Si": [2.58, 2.58, 2.59, 2.59, 2.75, 2.75, 2.79, 2.79, 2.84, 2.84], "Ti": [3.22, 3.22, 3.24, 3.24]}, "next_atom_beyond_those_A": 4.2, "Voronoi_volume_A3": 15.1}, "nearest_atom_to_that_site_now_A": 2.51, "Nb_to_that_A": 3.28, "over_the_lowest_form_eV": {"r²SCAN": 0.11}}, {"form": "G", "Nb": {"height_A": 3.02, "neighbours_A": {"Si": [2.53, 2.55, 2.58, 2.6, 2.67, 2.74, 2.76, 2.77, 2.77, 2.77], "Ti": [3.16, 3.18, 3.23]}, "next_atom_beyond_those_A": 4.15, "Voronoi_volume_A3": 14.2, "from_the_nearest_Ti_site_A": 0.04, "Bader_charge_e": 0.82}, "emptiest_Ti_site_before_it_was_emptied": {"height_A": 3.03, "neighbours_A": {"Si": [2.48, 2.54, 2.54, 2.57, 2.66, 2.72, 2.76, 2.76, 2.77, 2.79], "Ti": [3.18, 3.2, 3.2, 3.24]}, "next_atom_beyond_those_A": 4.16, "Voronoi_volume_A3": 13.9}, "nearest_atom_to_that_site_now_A": 2.28, "Nb_to_that_A": 3.24, "over_the_lowest_form_eV": {"r²SCAN": 0.32}}, {"form": "H", "Nb": {"height_A": 0.01, "neighbours_A": {"Si": [2.59, 2.6, 2.62, 2.62, 2.76, 2.78, 2.81, 2.81, 2.83, 2.84], "Ti": [3.2, 3.21, 3.23, 3.25]}, "next_atom_beyond_those_A": 4.2, "Voronoi_volume_A3": 15.3, "from_the_nearest_Ti_site_A": 0.01, "Bader_charge_e": 0.92}, "emptiest_Ti_site_before_it_was_emptied": {"height_A": 3.03, "neighbours_A": {"Si": [2.48, 2.54, 2.54, 2.57, 2.66, 2.72, 2.76, 2.76, 2.77, 2.79], "Ti": [3.18, 3.2, 3.2, 3.24]}, "next_atom_beyond_those_A": 4.16, "Voronoi_volume_A3": 13.9}, "nearest_atom_to_that_site_now_A": 2.28, "Nb_to_that_A": 6.63, "over_the_lowest_form_eV": {"r²SCAN": 0.33}}, {"form": "I", "Nb": {"height_A": 1.71, "neighbours_A": {"Si": [2.52, 2.56, 2.63, 2.64, 2.71, 2.71, 2.79], "Ti": [2.84]}, "next_atom_beyond_those_A": 3.16, "Voronoi_volume_A3": 17.4, "from_the_nearest_Ti_site_A": 2.07, "Bader_charge_e": 0.89}, "antisites": ["Nb on Si, 2.5 Å from the empty site"], "atoms_between_sites": ["Si"], "element_of_the_empty_site": "Ti", "emptiest_Ti_site_before_it_was_emptied": {"height_A": 3.03, "neighbours_A": {"Si": [2.48, 2.54, 2.54, 2.57, 2.66, 2.72, 2.76, 2.76, 2.77, 2.79], "Ti": [3.18, 3.2, 3.2, 3.24]}, "next_atom_beyond_those_A": 4.16, "Voronoi_volume_A3": 13.9}, "nearest_atom_to_that_site_now_A": 2.24, "Nb_to_that_A": 2.24, "host_atoms_well_off_their_sites": 1, "over_the_lowest_form_eV": {"r²SCAN": 3.87}}], "main_hops": [{"hop": 1, "between_forms": ["E", "F"], "atoms_that_move_A": [["Nb", 3.31]], "Nb_at_the_top": {"height_A": 0.02, "neighbours_A": {"Si": [2.49, 2.49, 2.67, 2.67, 2.74, 2.74, 3.03, 3.05]}, "next_atom_beyond_those_A": 3.58, "Voronoi_volume_A3": 19.3, "Bader_charge_e": 0.9}, "top_over_its_two_ends_eV": {"r²SCAN": [3.27, 3.23]}, "top_over_the_lowest_form_eV": {"r²SCAN": 3.34}}, {"hop": 2, "between_forms": ["H", "D"], "atoms_that_move_A": [["Ti", 4.69]], "Ti_at_the_top": {"height_A": 0.88, "neighbours_A": {"Si": [2.36, 2.45, 2.5, 2.56, 2.89], "Ti": [2.78]}, "next_atom_beyond_those_A": 3.17, "Voronoi_volume_A3": 18.1, "Bader_charge_e": 1.18}, "top_over_its_two_ends_eV": {"r²SCAN": [3.85, 4.12]}, "top_over_the_lowest_form_eV": {"r²SCAN": 4.19}}, {"hop": 3, "between_forms": ["G", "I"], "atoms_that_move_A": [["Nb", 2.26], ["Si", 2.09]], "Nb_at_the_top": {"height_A": 2.3, "neighbours_A": {"Si": [2.54, 2.57, 2.58, 2.6]}, "next_atom_beyond_those_A": 2.95, "Voronoi_volume_A3": 18.4, "Bader_charge_e": 0.94}, "top_over_its_two_ends_eV": {"r²SCAN": [4.48, 0.93]}, "top_over_the_lowest_form_eV": {"r²SCAN": 4.81}}], "lowest_route_along_[100]": {"hops_in_a_repeat": 15, "repeat_A": {"[100]": 4.78, "[01-1]": 0.0}, "highest_hop": 3, "migration_barrier_eV": {"r²SCAN": 4.81, "PBEsol": 4.63, "RPBE": 4.47}}, "lowest_route_along_[01-1]": {"hops_in_a_repeat": 26, "repeat_A": {"[100]": 0.0, "[01-1]": 5.92}, "highest_hop": 2, "migration_barrier_eV": {"r²SCAN": 4.19, "PBEsol": 4.19, "RPBE": 3.91}}}], "result": {"in the perfect crystal": {"migration_barrier_eV": {"r²SCAN": 4.8, "PBEsol": 4.76, "RPBE": 4.49}}, "along [100]": {"migration_barrier_eV": {"r²SCAN": 4.81, "PBEsol": 4.63, "RPBE": 4.47}}, "along [01-1]": {"migration_barrier_eV": {"r²SCAN": 4.19, "PBEsol": 4.19, "RPBE": 3.91}}, "segregation_energy_eV_negative_if_bound": {"r²SCAN": -0.4, "PBEsol": -0.29, "RPBE": -0.32}, "easiest_top_over_the_lowest_state_in_the_perfect_crystal_eV": {"r²SCAN": 3.78, "PBEsol": 3.91, "RPBE": 3.58}, "easiest_direction_less_the_perfect_crystal_eV": {"r²SCAN": -0.61, "PBEsol": -0.56, "RPBE": -0.59}, "agreement": "The methods agree on the sign. In r²SCAN, PBEsol and RPBE the migration barrier is lower along the boundary. They span 0.05 eV, or 8% of the largest.", "with_the_segregation_energy_counted": {"about": "That difference plus the segregation energy is the change in the activation energy of the flux that this defect carries, while it's dilute and in equilibrium with the perfect crystal. A strongly bound one soon fills its sites, and then gains less. Another defect may carry more.", "easiest_direction_less_the_perfect_crystal_eV": {"r²SCAN": -1.01, "PBEsol": -0.85, "RPBE": -0.91}, "agreement": "The methods agree on the sign. In r²SCAN, PBEsol and RPBE that flux has a lower activation energy along the boundary. They span 0.16 eV, or 16% of the largest."}, "log10_rates": {"about": "The common logarithm of (kT/h) exp(−E/kT), per second, with that migration barrier as E. The prefactor is assumed, and entropies and correlation are left out, so it may be off by a few powers of ten. It's for a defect that is already there.", "at_100_C": {"easiest direction": {"r²SCAN": -43.7, "PBEsol": -43.7, "RPBE": -39.9, "spread": 3.8}, "perfect crystal": {"r²SCAN": -51.9, "PBEsol": -51.4, "RPBE": -47.8, "spread": 4.1}}, "at_400_C": {"easiest direction": {"r²SCAN": -18.2, "PBEsol": -18.2, "RPBE": -16.1, "spread": 2.1}, "perfect crystal": {"r²SCAN": -22.8, "PBEsol": -22.5, "RPBE": -20.5, "spread": 2.3}}}}, "structures": {"of": "Nb in place of Ti, with one Ti vacancy, at the boundary, relaxed in r²SCAN", "cell_A": [[9.5577, 5.9227, 0.0], [-9.5577, 5.9227, 0.0], [0.0, 0.0, 23.9105]], "boundary_at_z_A": 11.96, "symbols": "Si Si Si Si Si Si Si Si Si Si Si Si Si Si Si Si Si Si Si Si Si Si Si Si Si Si Si Si Si Si Si Si Ti Ti Ti Ti Ti Ti Ti Ti Si Si Si Si Si Si Si Si Si Si Si Si Si Si Si Si Si Si Si Si Si Si Si Si Si Si Si Si Si Si Si Si Si Si Si Si Si Si Si Si Si Si Si Si Si Si Si Si Si Si Si Si Si Si Si Si Si Si Si Si Si Si Si Si Si Si Si Si Si Si Si Si Si Si Si Si Si Si Si Si Si Si Si Si Si Si Si Si Si Si Si Si Si Si Si Si Ti Ti Ti Ti Ti Ti Ti Ti Ti Ti Ti Ti Ti Ti Ti Ti Ti Ti Ti Ti Ti Ti Ti Ti Ti Ti Ti Ti Ti Ti Ti Ti Ti Ti Ti Ti Ti Ti Ti Ti Ti Ti Ti Ti Ti Ti Ti Ti Ti Ti Ti Ti Ti Ti Nb", "lowest_form_A": [[-1.78, 11.53, 1.15], [-3.0, 8.57, 1.15], [-0.6, 9.53, 1.99], [-4.18, 6.57, 1.99], [-0.6, 9.53, 21.92], [-4.18, 6.57, 21.92], [-3.0, 8.57, 22.76], [-1.78, 11.53, 22.76], [3.0, 5.61, 1.15], [1.78, 2.65, 1.15], [4.18, 3.61, 1.99], [0.6, 0.65, 1.99], [4.18, 3.61, 21.92], [0.6, 0.65, 21.92], [1.78, 2.65, 22.76], [3.0, 5.61, 22.76], [3.0, 11.53, 1.15], [1.78, 8.57, 1.15], [4.18, 9.53, 1.99], [0.6, 6.57, 1.99], [4.18, 9.53, 21.92], [0.6, 6.57, 21.92], [1.78, 8.57, 22.76], [3.0, 11.53, 22.76], [7.78, 11.53, 1.15], [6.56, 8.57, 1.15], [8.95, 9.53, 1.99], [5.38, 6.57, 1.99], [8.95, 9.53, 21.92], [5.38, 6.57, 21.92], [6.56, 8.57, 22.76], [7.78, 11.53, 22.76], [-4.14, 10.6, 0.0], [-0.64, 7.63, 0.0], [0.64, 4.67, 0.0], [4.14, 1.71, 0.0], [0.64, 10.6, 0.0], [4.14, 7.63, 0.0], [5.42, 10.6, 0.0], [8.92, 7.63, 0.0], [-4.19, 8.43, 3.98], [-0.59, 11.39, 3.97], [-1.78, 9.44, 5.02], [-2.99, 6.47, 5.01], [-1.77, 11.27, 6.9], [-2.99, 8.31, 6.91], [-4.19, 6.37, 7.98], [-0.56, 9.34, 7.97], [-4.18, 8.2, 9.96], [-0.59, 11.19, 9.96], [-1.64, 9.12, 10.82], [-2.98, 6.23, 10.79], [-3.0, 6.23, 13.14], [-1.66, 9.14, 13.12], [-4.15, 8.23, 13.95], [-0.61, 11.19, 13.97], [-0.58, 9.34, 15.94], [-4.18, 6.37, 15.94], [-3.0, 8.33, 16.99], [-1.79, 11.28, 16.98], [-2.99, 6.48, 18.9], [-1.79, 9.44, 18.89], [-0.59, 11.39, 19.93], [-4.19, 8.43, 19.93], [0.59, 2.5, 3.98], [4.19, 5.47, 3.98], [2.99, 3.52, 5.02], [1.79, 0.56, 5.02], [2.99, 5.36, 6.93], [1.78, 2.39, 6.93], [0.59, 0.44, 7.97], [4.18, 3.4, 7.97], [0.61, 2.29, 9.95], [4.15, 5.26, 9.98], [3.0, 3.26, 10.8], [1.8, 0.3, 10.8], [1.79, 0.3, 13.12], [3.0, 3.26, 13.11], [0.61, 2.29, 13.96], [4.17, 5.26, 13.94], [4.19, 3.41, 15.94], [0.59, 0.44, 15.95], [1.79, 2.4, 16.98], [3.0, 5.35, 16.98], [1.79, 0.56, 18.89], [2.99, 3.52, 18.89], [4.19, 5.47, 19.93], [0.59, 2.5, 19.93], [0.59, 8.43, 3.98], [4.19, 11.39, 3.98], [2.99, 9.44, 5.02], [1.79, 6.48, 5.03], [2.99, 11.28, 6.93], [1.79, 8.32, 6.94], [0.6, 6.37, 7.98], [4.18, 9.34, 7.98], [0.54, 8.22, 9.95], [4.2, 11.2, 9.96], [2.99, 9.2, 10.81], [1.74, 6.2, 10.8], [1.74, 6.2, 13.12], [2.99, 9.2, 13.11], [0.53, 8.22, 13.96], [4.2, 11.2, 13.95], [4.19, 9.33, 15.93], [0.6, 6.37, 15.93], [1.79, 8.32, 16.97], [2.99, 11.28, 16.98], [1.79, 6.48, 18.88], [2.99, 9.44, 18.89], [4.19, 11.39, 19.93], [0.59, 8.43, 19.93], [5.37, 8.43, 3.98], [8.97, 11.39, 3.98], [7.77, 9.44, 5.01], [6.56, 6.48, 5.02], [7.77, 11.27, 6.92], [6.57, 8.32, 6.93], [5.35, 6.4, 8.0], [8.98, 9.35, 7.99], [5.38, 8.22, 9.96], [8.97, 11.17, 9.92], [7.79, 9.2, 10.81], [6.57, 6.24, 10.82], [6.57, 6.21, 13.12], [7.79, 9.2, 13.11], [5.39, 8.22, 13.95], [8.97, 11.18, 13.99], [8.97, 9.35, 15.93], [5.37, 6.37, 15.93], [6.57, 8.32, 16.98], [7.77, 11.27, 17.0], [6.57, 6.48, 18.89], [7.77, 9.44, 18.9], [8.97, 11.39, 19.93], [5.37, 8.43, 19.93], [-1.78, 7.5, 3.02], [-3.0, 10.46, 3.02], [-0.6, 7.4, 5.99], [-4.18, 10.36, 5.98], [-1.79, 7.29, 8.88], [-4.12, 10.09, 11.96], [-2.98, 10.26, 14.98], [-1.78, 7.29, 15.04], [-4.18, 10.37, 17.93], [-0.6, 7.4, 17.93], [-1.78, 7.5, 20.88], [-3.0, 10.46, 20.89], [3.0, 1.57, 3.03], [1.78, 4.54, 3.03], [4.18, 1.48, 5.97], [0.6, 4.43, 5.97], [1.79, 4.33, 8.91], [3.0, 1.38, 8.92], [4.16, 1.25, 11.96], [0.66, 4.14, 11.96], [1.79, 4.33, 15.0], [3.0, 1.38, 14.99], [0.6, 4.43, 17.94], [4.18, 1.47, 17.94], [3.0, 1.58, 20.88], [1.78, 4.53, 20.88], [3.0, 7.5, 3.03], [1.78, 10.46, 3.03], [4.18, 7.4, 5.97], [0.6, 10.36, 5.97], [1.78, 10.27, 8.92], [2.98, 7.31, 8.96], [4.14, 7.16, 11.96], [0.63, 10.15, 11.96], [1.78, 10.26, 15.0], [2.99, 7.31, 14.96], [0.6, 10.37, 17.94], [4.18, 7.4, 17.93], [3.0, 7.5, 20.88], [1.78, 10.46, 20.88], [7.78, 7.5, 3.03], [6.56, 10.46, 3.02], [8.96, 7.41, 5.97], [5.38, 10.36, 5.98], [6.56, 10.26, 8.92], [7.77, 7.31, 8.93], [8.93, 7.16, 11.96], [5.45, 10.14, 11.96], [6.56, 10.25, 15.0], [7.78, 7.31, 14.99], [5.38, 10.36, 17.93], [8.96, 7.4, 17.94], [7.78, 7.5, 20.88], [6.56, 10.46, 20.89], [-2.98, 10.26, 8.95]], "top_of_the_easiest_route_A": [[-1.78, 11.53, 1.15], [-3.0, 8.57, 1.15], [-0.6, 9.53, 1.99], [-4.18, 6.57, 1.99], [-0.6, 9.53, 21.92], [-4.18, 6.57, 21.92], [-3.0, 8.57, 22.76], [-1.78, 11.53, 22.76], [3.0, 5.61, 1.15], [1.78, 2.65, 1.15], [4.18, 3.61, 1.99], [0.6, 0.65, 1.99], [4.18, 3.61, 21.92], [0.6, 0.65, 21.92], [1.78, 2.65, 22.76], [3.0, 5.61, 22.76], [3.0, 11.53, 1.15], [1.78, 8.57, 1.15], [4.18, 9.53, 1.99], [0.6, 6.57, 1.99], [4.18, 9.53, 21.92], [0.6, 6.57, 21.92], [1.78, 8.57, 22.76], [3.0, 11.53, 22.76], [7.78, 11.53, 1.15], [6.56, 8.57, 1.15], [8.95, 9.53, 1.99], [5.38, 6.57, 1.99], [8.95, 9.53, 21.92], [5.38, 6.57, 21.92], [6.56, 8.57, 22.76], [7.78, 11.53, 22.76], [-4.14, 10.6, 0.0], [-0.64, 7.63, 0.0], [0.64, 4.67, 0.0], [4.14, 1.71, 0.0], [0.64, 10.6, 0.0], [4.14, 7.63, 0.0], [5.42, 10.6, 0.0], [8.92, 7.63, 0.0], [-4.18, 8.44, 3.97], [-0.6, 11.38, 3.97], [-1.8, 9.46, 5.04], [-2.99, 6.5, 5.0], [-1.8, 11.28, 6.94], [-3.0, 8.34, 6.92], [-4.22, 6.39, 7.9], [-0.6, 9.32, 7.98], [-4.29, 8.18, 9.95], [-0.47, 11.36, 9.63], [-2.06, 8.84, 10.86], [-3.01, 6.22, 10.82], [-3.0, 6.17, 13.14], [-1.8, 9.17, 13.15], [-4.19, 8.16, 14.0], [-0.61, 11.16, 14.02], [-0.6, 9.3, 15.96], [-4.2, 6.34, 15.96], [-3.01, 8.29, 17.01], [-1.79, 11.26, 17.0], [-3.0, 6.46, 18.91], [-1.79, 9.43, 18.9], [-0.6, 11.38, 19.94], [-4.19, 8.42, 19.94], [0.59, 2.54, 3.97], [4.2, 5.48, 3.99], [3.0, 3.54, 4.99], [1.77, 0.55, 4.99], [2.99, 5.37, 6.95], [1.8, 2.45, 6.89], [0.69, 0.5, 7.82], [4.18, 3.42, 7.96], [0.52, 2.26, 9.95], [4.04, 5.03, 9.9], [2.86, 3.13, 10.84], [1.79, 0.29, 10.81], [1.75, 0.26, 13.12], [2.98, 3.22, 13.13], [0.59, 2.28, 13.99], [4.15, 5.2, 14.01], [4.17, 3.39, 15.95], [0.59, 0.43, 15.96], [1.78, 2.38, 17.0], [2.98, 5.34, 17.0], [1.78, 0.54, 18.9], [2.99, 3.5, 18.9], [4.18, 5.46, 19.94], [0.59, 2.5, 19.94], [0.59, 8.43, 3.97], [4.18, 11.39, 3.96], [3.0, 9.43, 5.02], [1.8, 6.48, 5.02], [2.96, 11.32, 6.88], [1.78, 8.3, 6.92], [0.58, 6.35, 7.99], [4.11, 9.4, 7.84], [0.61, 8.22, 9.96], [4.14, 11.19, 9.95], [3.01, 9.17, 10.82], [1.74, 6.2, 10.79], [1.77, 6.2, 13.13], [3.06, 9.13, 13.12], [0.64, 8.2, 13.99], [4.14, 11.15, 13.98], [4.18, 9.32, 15.94], [0.58, 6.36, 15.95], [1.78, 8.31, 17.0], [2.98, 11.26, 17.0], [1.78, 6.47, 18.9], [2.99, 9.43, 18.9], [4.18, 11.38, 19.94], [0.58, 8.42, 19.94], [5.37, 8.42, 3.98], [8.97, 11.4, 3.97], [7.77, 9.46, 5.02], [6.57, 6.51, 5.06], [7.79, 11.29, 6.86], [6.65, 8.36, 7.03], [5.47, 6.5, 8.19], [8.86, 9.24, 7.94], [5.24, 8.59, 9.72], [8.94, 11.12, 9.97], [7.6, 9.0, 10.73], [7.54, 5.22, 11.26], [6.48, 6.13, 13.27], [7.73, 9.21, 13.07], [5.28, 8.19, 13.85], [8.95, 11.15, 13.98], [8.95, 9.32, 15.96], [5.37, 6.37, 15.91], [6.56, 8.3, 16.99], [7.76, 11.26, 17.0], [6.56, 6.47, 18.89], [7.76, 9.43, 18.9], [8.96, 11.38, 19.94], [5.36, 8.41, 19.94], [-1.77, 7.5, 3.02], [-3.0, 10.46, 3.02], [-0.59, 7.41, 5.96], [-4.18, 10.39, 5.99], [-3.0, 10.25, 8.99], [-1.8, 7.26, 8.88], [-4.19, 9.99, 12.02], [-3.01, 10.2, 15.05], [-1.79, 7.26, 15.02], [-4.19, 10.35, 17.94], [-0.6, 7.38, 17.95], [-1.78, 7.49, 20.89], [-3.0, 10.45, 20.89], [3.0, 1.58, 3.03], [1.78, 4.54, 3.02], [4.18, 1.5, 5.94], [0.59, 4.46, 5.97], [1.74, 4.28, 8.92], [2.96, 1.37, 8.89], [4.13, 1.18, 11.99], [0.63, 4.17, 11.97], [1.77, 4.31, 15.0], [2.98, 1.35, 15.0], [0.59, 4.43, 17.94], [4.17, 1.46, 17.95], [3.0, 1.57, 20.89], [1.78, 4.53, 20.89], [3.01, 7.5, 3.02], [1.78, 10.46, 3.03], [4.22, 7.4, 6.05], [0.59, 10.35, 5.96], [1.76, 10.28, 8.92], [3.02, 7.3, 8.92], [5.43, 6.67, 11.07], [0.52, 10.12, 11.93], [1.77, 10.24, 14.99], [2.98, 7.27, 15.03], [0.59, 10.35, 17.95], [4.18, 7.38, 17.93], [3.0, 7.49, 20.89], [1.78, 10.45, 20.89], [7.78, 7.5, 3.04], [6.55, 10.46, 3.02], [8.96, 7.41, 5.91], [5.39, 10.38, 5.94], [6.58, 10.41, 8.88], [8.92, 7.18, 12.0], [5.37, 10.12, 11.95], [6.54, 10.22, 15.0], [7.78, 7.3, 14.99], [5.37, 10.35, 17.95], [8.95, 7.38, 17.95], [7.78, 7.49, 20.88], [6.55, 10.45, 20.89], [-0.61, 7.13, 12.0]]}, "notes_on_the_results": {"doubts": ["For Nb in place of Ti, with one Ti vacancy, at the boundary: its route along [100] passes a form with an atom on another element's site, and such routes weren't sought systematically."]}, "run_times": ["search for forms and paths on the learned potential PET-MAD, 2 runs (191 atoms): 49 to 9,949 s each on 16 vCPUs (AMD EPYC).", "r²SCAN relaxations of forms, paths and saddles in the DFT code, 11 runs (191 atoms): 21 to 163 s each on one H100.", "force constants on the learned potential PET-MAD, from which DFT's optimiser starts, 9 runs (191 atoms): 49 to 478 s each on 8 vCPUs (AMD EPYC, Intel Xeon).", "search for forms and paths on the learned potential PET-MAD, 9 runs (95 to 191 atoms): 2 to 2,015 s each on 8 vCPUs (AMD EPYC, Intel Xeon).", "r²SCAN single point, with a search for lower electronic states, in the DFT code, 12 runs (191 atoms): 32 to 46 s each on one H100.", "PBEsol stresses of the perfect crystal, for its lattice, in the DFT code (6 atoms): 76 s on 16 vCPUs (AMD EPYC).", "PBEsol single point, with a search for lower electronic states, in the DFT code, 4 runs (191 atoms): 21 to 24 s each on one H100.", "RPBE stresses of the perfect crystal, for its lattice, in the DFT code (6 atoms): 59 s on 16 vCPUs (AMD EPYC).", "RPBE single point, with a search for lower electronic states, in the DFT code, 4 runs (191 atoms): 20 to 27 s each on one H100.", "r²SCAN single point, with a search for lower electronic states, in the DFT code (192 atoms): 27 s on one H200.", "PBEsol single point, with a search for lower electronic states, in the DFT code (192 atoms): 19 s on one H200.", "RPBE single point, with a search for lower electronic states, in the DFT code (192 atoms): 24 s on one H200.", "r²SCAN relaxations of forms, paths and saddles in the DFT code, 5 runs (95 atoms): 292 to 492 s each on 8 vCPUs (AMD EPYC 9755).", "r²SCAN single point, with a search for lower electronic states, in the DFT code, 6 runs (95 to 96 atoms): 278 to 750 s each on 8 vCPUs (AMD EPYC, AMD EPYC 9755).", "PBEsol single point, with a search for lower electronic states, in the DFT code, 4 runs (95 to 96 atoms): 115 to 239 s each on 8 vCPUs (AMD EPYC, AMD EPYC 9755).", "RPBE single point, with a search for lower electronic states, in the DFT code, 4 runs (95 to 96 atoms): 99 to 181 s each on 8 vCPUs (AMD EPYC, AMD EPYC 9755)."]}